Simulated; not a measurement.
{"formula": "SiBiP", "space_group": "P3m1", "property": "relaxed structure and formation energy", "method": {"name": "r²SCAN+rVV10", "program": "our DFT code", "known_error": "On layered crystals in our tests, it missed measured formation enthalpies by 0.08 eV per atom and volumes by 1.9% on average. Its competing phases and elements may have used any of our builds. Put on one zero, their energies agreed within 0.13 meV per atom in nine of ten, but about one magnetic run in fifty ended in another state."}, "notes": ["A learned potential took the relaxation's first steps, and DFT finished it. No distortion of lower symmetry was looked for, except any that an order of spins or orbitals brings, so the crystal may be unstable against one.", "The values with spin–orbit coupling rest on a further run, with no atom moved. All the others leave it out. In our tests on six compounds, our DFT code and VASP differed by 0.01 eV per atom on average in the coupling's effect on the formation energy.", "The hull is built from a list of measured and predicted phases of these elements, in the same method. Most of those were relaxed by a learned potential and then loosely by DFT, which in a few left the potential's cell as it was.", "Without spin–orbit coupling, which lowers free atoms of Tl, Pb, Bi and Po, the cohesive energy is too high.", "The states at the Fermi level are averaged over about 0.1 eV.", "Our list of phases has no other structure of this formula, so none was compared."], "values": {"formation_energy_eV_per_atom": -0.069, "energy_above_hull_meV_per_atom": 46, "cohesive_energy_eV_per_atom": 3.71, "band_gap_eV": 0.0, "states_at_fermi_level_per_eV_per_atom": 0.15, "unenhanced_sommerfeld_coefficient_mJ_per_K2_per_mol_of_atoms": 0.35, "density_g_per_cm3": 5.99, "volume_Å3_per_atom": 24.75, "magnetic_order": "none", "formation_energy_with_spin_orbit_eV_per_atom": -0.057, "band_gap_with_spin_orbit_eV": 0.0, "states_at_fermi_level_with_spin_orbit_per_eV_per_atom": 0.17, "dimensions_of_bonding": 2, "is_polar": true, "nearest_neighbours_Å": {"Si–P": 2.25, "Si–Bi": 2.72}, "neighbours": {"Si": "3 P at 2.25 Å and 1 Bi at 2.72 Å [SiP₃Bi tetrahedron, angles 101 to 117°]", "Bi": "1 Si at 2.72 Å", "P": "3 Si at 2.25 Å"}, "shortest_distances_of_other_pairs_Å": {"Si–Si": 3.46, "Bi–Bi": 3.46}, "lowest_mixture_of_other_formulas": [{"formula": "SiP", "space_group": "Cmc2_1", "share_of_atoms": 0.667, "formation_energy_eV_per_atom": -0.172, "structure_is_from": "the Materials Project"}, {"formula": "Bi", "share_of_atoms": 0.333}], "energy_above_that_mixture_meV_per_atom": 46}, "structure": {"cell": {"a": 3.464, "c": 7.146}, "sites": [["Si", "1a", 0, 0, 0], ["Bi", "1a", 0, 0, 0.38], ["P", "1b", "1/3", "2/3", 0.855]], "relaxed_in": "r²SCAN+rVV10", "before_relaxation": {"source": "a calculated one from the Alexandria database", "space_group": "P1", "cell": {"a": 3.487, "b": 3.487, "c": 7.435, "alpha": 88.07, "beta": 85.78, "gamma": 60.01}, "sites": [["Si", "1a", 0, 0, 0], ["Bi", "1a", 0.9356, 0.0017, 0.3706], ["P", "1a", 0.6893, 0.6655, 0.8592]]}}, "notes_on_the_results": {"notes": ["The crystal's relaxation began in space group P1 with 3 atoms in the primitive cell, and ended within 0.03 Å of the higher symmetry of space group P3m1.", "Through its 3 P, Si shares corners with 6 Si (Si–P–Si 101°). That count leaves out Bi.", "The strongest bonds, judged by their lengths, form layers, and the shortest contact between those is Bi–P at 3.94 Å.", "The formation energy is relative to diamond Si, rhombohedral Bi and black P (measured enthalpies usually start from red P or else from white P, which lies higher).", "No moments survive from a start with parallel spins."]}, "run_times": {"relaxation_and_ground_state": ["The learned potential PET-MAD, first guess at the structure, which DFT may not use (3 atoms): 12 s on 4 vCPUs (AMD EPYC).", "Our DFT code, r²SCAN+rVV10 single point, 3 runs (3 atoms): from 10 s (140 k-points, spin-polarised) to 21 s (480 k-points, spin-polarised, light settings) on 4 vCPUs (AMD EPYC), summing to 43 s.", "Our DFT code, r²SCAN+rVV10 relaxation, 3 runs (3 atoms): from 21 s (605 k-points, 8 steps) to 57 s (3,040 k-points, 6 steps) on 16 vCPUs (AMD EPYC), summing to 1.9 min.", "Our DFT code, r²SCAN+rVV10 single point with band energies (3 atoms, 605 k-points, bands at 1,569 k-points): 11 s on 16 vCPUs (AMD EPYC).", "Our DFT code, r²SCAN+rVV10 single point with density of states (3 atoms, 1,904 k-points): 22 s on 16 vCPUs (AMD EPYC).", "Our DFT code, r²SCAN+rVV10+SOC single point with density of states (3 atoms, 1,904 k-points): 49 s on 16 vCPUs (AMD EPYC).", "Together these used 57 vCPU-minutes."]}}